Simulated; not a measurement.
{"formula": "ZrNiCu", "space_group": "Cmcm", "property": "electric field gradients and quadrupole couplings", "method": {"name": "r²SCAN", "program": "our DFT code", "known_error": "In our tests on 74 crystals, 83 quadrupole couplings of various elements lay typically 10% from the measured ones, and within 25% four times in five, though small ones can be far off."}, "notes": ["The gradients are for atoms at rest. Vzz is the tensor's principal value of largest size. A coupling is the size of eQVzz/h, for the isotope's tabulated quadrupole moment Q (Stone, IAEA, INDC(NDS)-0833, 2021).", "The gradient at Ni is less sure than the known error says. In our repeats of gradients over 0.3 × 10²¹ V/m² that passed our other checks, our DFT code's and VASP's sizes differed by over a quarter at 17 of 48 sites of Ni and 12 of 44 of Ir, against 4% of all others."], "caution": "Some of these results are doubtful; see the notes after them.", "structure": {"cell": {"a": 4.023, "b": 8.819, "c": 4.981}, "sites": [["Zr", "4c", 0, 0.2975, 0.25], ["Ni", "4c", 0, 0.5978, 0.25], ["Cu", "4a", 0, 0, 0]], "relaxed_in": "r²SCAN", "starting_structure": "a guess, made by putting other elements into another crystal's structure, and relaxing or resizing it with learned potentials"}, "values": {"sites": {"Zr": {"Vzz_1e21_V_per_m2": -3.05, "asymmetry": 0.63, "isotope": "91Zr", "quadrupole_coupling_size_MHz": 13.0, "highest_NQR_line_MHz": 3.66}, "Ni": {"Vzz_1e21_V_per_m2": 2.61, "asymmetry": 0.6, "isotope": "61Ni", "quadrupole_coupling_size_MHz": 10.2, "highest_NQR_line_MHz": 5.4}, "Cu": {"Vzz_1e21_V_per_m2": 5.35, "asymmetry": 0.19, "Vzz_axis": "at 62° to its shortest bond (to Cu)", "isotope": "63Cu", "quadrupole_coupling_size_MHz": 28.5, "highest_NQR_line_MHz": 14.3}}}, "ground_state": {"method": "r²SCAN", "program": "our DFT code", "energy_above_hull_meV_per_atom": 0, "magnetic_order": "none"}, "notes_on_the_results": {"notes": ["By Löwdin's projections, Cu's d orbitals hold 9.70 electrons, and dxy + dx²−y² − (dxz + dyz)/2 − dz² is −0.01, with z along the axis of Vzz. These counts move charge from anions to cations, so they compare only between sites with like neighbours, and to about 0.03 electron. A positive imbalance makes Vzz more positive, but uneven p orbitals, which aren't counted, often outweigh it.", "At Zr and Ni, a coarser mesh of k-points may change the gradient by up to a quarter, or by 0.04 × 10²¹ V/m² where it is small."]}, "run_times": {"this_property": ["Our DFT code, r²SCAN single point with electric field gradients, 2 runs (6 atoms): 12 s (2,376 k-points) and 21 s (4,480 k-points) on 16 vCPUs (AMD EPYC).", "Our DFT code, r²SCAN single point (6 atoms, 960 k-points): 28 s on 4 vCPUs (AMD EPYC).", "Together these used 11 vCPU-minutes."]}}